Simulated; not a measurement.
{"title": "Solution and diffusion of S in amorphous Ti₃₅Al₁₅N₅₀", "host": "amorphous Ti₃₅Al₁₅N₅₀", "guest": "S", "method": "Plane-wave PAW DFT in VASP 6.6.1, as means over periodic cells of 100 to 120 atoms that learned potentials quenched. The learned potential PET-MAD-S 1.6 mapped the guest's sites and hops. r²SCAN chose among them, and relaxed the lowest site and the highest saddle. PBEsol and RPBE are single points on those structures, scaled to their own volumes of the host, and may themselves prefer others. The searches, relaxations and vibrations used 400 eV, the k-point (¼, ¼, ¼), Gaussian smearing of 0.15 eV and, for most elements, cheaper PAW files. The final single points used 500 eV, a shifted 2×2×2 mesh and smearing of 0.1 eV, extrapolated to none, with the files N_GW_new, Al, S_h, Ti_sv. Atoms were moved without spin. r²SCAN's final run was repeated from starting moments for the glass alone, and for another structure if that or a rough test of its own gained over 0.01 eV. The lower counts, and the other methods have no spin. r²SCAN favours moments, so a few μB in a cell needn't mean that the real glass is magnetic. The potential's own forces on the glass alone were subtracted from it, and we added weak springs against the glass's rearrangements, which it puts too low. Sites and tops were ranked by DFT's single points, less the potential's estimate of their further relaxation, and it also chose the steps of DFT's relaxations. The highest saddle was converged on DFT's forces, has a negative curvature along its mode, and was relaxed to both sides. The energies of the other sites and tops are r²SCAN's single points at structures that the potential relaxed, and so are too high, and can lie over the converged saddle. The chain's neighbours and jumps are all the potential's, and its sample of places is spread evenly over the potential's ranking.", "lab_check": "This sort of case hasn't been checked against measurements. For H in metallic glasses, the same calculation mostly gave barriers that were too high, by 30 to 80%, and too low a D.", "known_errors": "Six cells with H, O or F were repeated in r²SCAN in four ways: on a 3×3×3 mesh, at 600 eV with more exact PAW files, relaxed on the final settings, and in a second program (our DFT code). The activation energy of diffusion moved by at most 0.08 eV or 6%, and the solution energy by at most 0.03 eV or 14% for H, and 0.11 eV or 3% for O and F. The search can err by more. A harder map, from another seed, changed neither energy in three cells with H. In six with O or F it left the solution energy alone, and changed the activation energy by −7 to +3%, or once by −13% through a fall of the glass's own. In three with Cl it moved the solution energy by −0.9 to +0.2 eV (up to 70%), and the activation energy by −8 to +39%. Relaxing four more sites in DFT gave a lower total energy in 2 of 12 cells with O or F, by 8 and 24% of the activation energy, perhaps through falls of the glass's own. No other guest had these tests. They came before a further search, with the guest in each host atom's place, which a cell names if it had it. Between the cells of one glass, the activation energy of diffusion has a standard deviation of about 15%. The solution energy's is 0.06 eV for H in alloys and 0.2 eV in nitrides and carbides (of a typical 0.4 eV), 0.2 to 0.3 eV for N, O and F (about 10%), 0.3 to 0.4 eV for B, C and Cl (35 to 50%), and 0.2, 0.45 and 0.7 eV for He, S and Ar (about 20%). Br's is 0.7 eV, as large as its typical value. A smaller difference between two hosts may be chance.", "the_host": {"cells": "3 periodic cells with no surface, chosen from four or five for a low energy and no strong Bragg peak, though so small a cell can be partly ordered or demixed. Learned potentials quenched them from the melt (NEP89, under 1 GPa, at about 400 K/ps; PET-MAD-S 1.6 at about 200 K/ps), with springs to keep hot anions from pairing. The learned PET-MAD-S 1.6 annealed each briefly and kept whichever of 430 or more local disturbances, swaps of unlike atoms among them, lowered it, and r²SCAN relaxed it to about zero stress, in our DFT code, which also gave its density and modulus. Such a glass can still settle further, and a deposited film can be more porous, less pure or crystalline.", "atoms_in_a_cell": {"Al": 18, "N": 60, "Ti": 42}, "density_g_cm3": 4.16, "rough_bulk_modulus_GPa": 170}, "definitions": "The guest is one added, neutral atom in a cell of fixed size. No atom is taken out, so a slow reaction with the film could end lower. Its solution energy is that of the lowest site found, over the glass and one atom's share of triplet S₂ gas, in the same method. The activation energy of permeation is that of the highest saddle on the lowest chain of hops found that repeats without end, in whichever direction is easiest, from the same zero, and can be negative. That of diffusion is the difference of the two. Both are for a dilute guest that has found the lowest site, with no pores, surfaces or other guests, and none of the three includes vibrations. A chain restores the glass once in each period, so any easier way that leaves it changed, as by trading places with its atoms, is missed. Sites at which the potential shows that the glass has had a fall of its own aren't used. Where DFT still finds that the glass's moves at the site or the saddle lower it without the guest, that energy counts from the lower glass. The guest's own damage can hide such a fall, and none is taken out of the total energies of the chain and the other places. Vibrations are the guest's own, harmonic, with the host held, and at the saddle the two highest count. All three can be real there, since the unstable mode also moves the host. A zero-point term is to be added to its energy. D can be off by several orders of magnitude, and by most when cold. It's the chain's mean squared jump times the quantum harmonic rate from the lowest site over the highest saddle, with no tunnelling, no other sites filled and no other saddles. Its mean over the cells is geometric. A partial volume comes from the rise in pressure and the host's rough bulk modulus, and so does the estimated change at a relaxed volume, which isn't included in any value. Neighbours are at most 15% farther than the nearest atom, or 28% once each distance is divided by the sum of the two covalent radii. atoms_near gives the x, y and z from the guest, in Å, of the atoms within 3.4 Å. Charges are Bader's.", "means_over_the_cells": {"solution_energy_eV": {"r²SCAN": -2.79, "PBEsol": -2.91, "RPBE": -2.08}, "activation_energy_of_permeation_eV": {"r²SCAN": 1.81, "PBEsol": 1.5, "RPBE": 2.08}, "activation_energy_of_diffusion_eV": {"r²SCAN": 4.6, "PBEsol": 4.41, "RPBE": 4.16}, "zero-point_terms_eV": {"r²SCAN": {"solution_energy": 0.03, "activation_energy_of_permeation": 0.02, "activation_energy_of_diffusion": -0.01}}, "log10_of_D_in_m²_per_s": {"25 °C": {"r²SCAN": -84.5, "PBEsol": -81.3, "RPBE": -77.0, "spread": 7.5}, "100 °C": {"r²SCAN": -68.9, "PBEsol": -66.3, "RPBE": -62.9, "spread": 6.0}, "400 °C": {"r²SCAN": -41.2, "PBEsol": -39.8, "RPBE": -37.9, "spread": 3.3}}, "log10_of_the_ideal_gas's_pressure_in_bar_that_half_fills_the_lowest_site": {"25 °C": {"r²SCAN": -83.4, "PBEsol": -87.6, "RPBE": -59.5, "spread": 28.1}, "100 °C": {"r²SCAN": -64.7, "PBEsol": -68.0, "RPBE": -45.6, "spread": 22.4}, "400 °C": {"r²SCAN": -31.5, "PBEsol": -33.4, "RPBE": -21.0, "spread": 12.4}}}, "methods_agree_on_the_sign_of": {"solution_energy": true, "activation_energy_of_permeation": true}, "methods'_spread_as_a_%_of_the_activation_energy_of_diffusion": 10, "by_cell": {"cell 1": {"search": "On the potential, 220 starts, 100 shakes of the lower sites and 636 rough paths gave sites at 107 places over 1 Å apart, and 34 saddles. No saddles were found to join 11 of the paths that were refined, which count by their highest points. In its further search for the lowest site, 1590 starts had the guest in a host atom's place, and that atom in a hole beside it.", "solution_energy_eV": {"r²SCAN": -3.22, "PBEsol": -3.07, "RPBE": -2.26}, "activation_energy_of_permeation_eV": {"r²SCAN": 1.68, "PBEsol": 1.57, "RPBE": 2.14}, "activation_energy_of_diffusion_eV": {"r²SCAN": 4.9, "PBEsol": 4.63, "RPBE": 4.4}, "r²SCAN": {"lowest_site": {"neighbours_Å": "Ti 2.35, Ti 2.39, Ti 2.45, Ti 2.50, Al 2.54, Ti 2.60", "charge_e": -1.44, "cell's_moment_μB": {"with_the_guest": 0.0, "glass_alone": 0.0}, "wavenumbers_per_cm": "212, 324, 416", "partial_volume_Å³": 2.5, "estimated_change_at_a_relaxed_volume_eV": -0.01, "host's_largest_move_Å": "Al 2.35", "without_the_guest": "the glass relaxes to another state, at +0.38 eV on the searches' settings", "atoms_near": "Ti -1.91 -1.32 0.38; Ti 2.01 0.75 -1.05; Ti -0.95 -0.29 -2.24; Ti 0.68 -1.71 1.69; Al -0.90 2.28 -0.68; Ti 1.22 1.64 1.61; N 0.97 2.55 -0.19; N -0.23 -2.87 0.22; N 1.40 -0.05 2.61; N -1.99 1.26 -1.83; N -2.83 0.10 1.59; N -2.43 -1.64 -1.63"}, "highest_saddle": {"neighbours_Å": "Ti 2.33, Ti 2.41, Ti 2.43, Ti 2.60, N 2.61, N 2.66, Ti 2.96", "charge_e": -1.04, "cell's_moment_μB": {"with_the_guest": 0.0, "glass_alone": 0.0}, "wavenumbers_per_cm": "207, 331, 362", "partial_volume_Å³": 10.3, "estimated_change_at_a_relaxed_volume_eV": -0.04, "host's_largest_move_Å": "N 2.14", "without_the_guest": "the glass relaxes to another state, at +1.08 eV on the searches' settings, and with only some of those moves to one at -0.13", "atoms_near": "Ti 1.99 0.10 -1.20; Ti 0.30 -2.35 -0.43; Ti 1.26 0.57 1.99; Ti 0.18 2.27 -1.26; N 1.79 1.90 0.10; N -0.04 -0.80 2.54; N 0.85 -1.41 -2.17; N -0.32 1.88 2.15; N -1.31 1.53 -2.06; N -1.69 -2.27 -0.60; Ti -1.53 0.32 2.52; N -3.00 -0.18 1.30; Ti -3.17 -0.91 -0.49"}, "total_energies_over_the_lowest_site's_on_the_searches'_settings_eV": {"an_even_sample_of_the_places": [["6 Ti", 2.17], ["1 Al, 4 Ti", 2.58], ["6 Ti", 2.72], ["1 Al, 3 Ti", 3.56], ["6 Ti", 3.95], ["1 N, 3 Ti", 4.79], ["1 Al, 1 N, 2 Ti", 5.39], ["3 Al, 1 N, 1 Ti", 5.95], ["1 Al, 1 N, 4 Ti", 6.24], ["2 N, 4 Ti", 8.01]], "one_period_of_the_chain": [{"from": "4 Ti", "site_eV": 4.07, "jump_Å": 2.6, "through": "3 N, 4 Ti", "converged_saddle_eV": 4.87}, {"from": "2 N, 6 Ti", "site_eV": 4.59, "jump_Å": 0.8, "through": "2 N, 6 Ti", "top_eV": 4.61}, {"from": "1 Al, 3 N, 4 Ti", "site_eV": 4.34, "jump_Å": 0.3, "through": "1 Al, 3 N, 4 Ti", "top_eV": 4.26}, {"from": "1 Al, 2 N, 4 Ti", "site_eV": 3.86, "jump_Å": 0.1, "through": "1 Al, 2 N, 4 Ti", "top_eV": 4.11}, {"from": "1 Al, 2 N, 4 Ti", "site_eV": 3.09, "jump_Å": 0.1, "through": "1 Al, 2 N, 4 Ti", "top_eV": 3.11}, {"from": "1 Al, 2 N, 4 Ti", "site_eV": 2.92, "jump_Å": 0.1, "through": "1 Al, 2 N, 4 Ti", "top_eV": 3.15}, {"from": "1 Al, 3 N, 4 Ti", "site_eV": 3.15, "jump_Å": 1.4, "through": "1 Al, 2 N, 4 Ti", "top_eV": 3.08}, {"from": "5 N, 6 Ti", "site_eV": 2.5, "jump_Å": 1.9, "through": "5 N, 6 Ti", "rough_path's_top_eV": 3.68}, {"from": "1 Al, 4 Ti", "site_eV": 3.3, "jump_Å": 0.9, "through": "1 Al, 4 Ti", "top_eV": 3.64}, {"from": "1 Al, 1 N, 3 Ti", "site_eV": 3.0, "jump_Å": 0.3, "through": "2 Al, 1 N, 4 Ti", "top_eV": 3.13}, {"from": "2 Al, 3 Ti", "site_eV": 3.07, "jump_Å": 0.2, "through": "2 Al, 4 Ti", "top_eV": 3.46}, {"from": "2 Al, 4 Ti", "site_eV": 2.55, "jump_Å": 0.4, "through": "2 Al, 4 Ti", "top_eV": 3.65}, {"from": "2 Al, 4 Ti", "site_eV": 2.64, "jump_Å": 0.1, "through": "2 Al, 4 Ti", "top_eV": 2.65}, {"from": "2 Al, 3 Ti", "site_eV": 2.55, "jump_Å": 2.2, "through": "1 Al, 4 Ti", "rough_path's_top_eV": 3.76}, {"from": "1 Al, 1 N, 5 Ti", "site_eV": 3.03, "jump_Å": 3.2, "through": "4 Ti", "top_eV": 3.72}, {"from": "1 Al, 5 Ti", "site_eV": 2.09, "jump_Å": 0.7, "through": "1 Al, 1 N, 6 Ti", "top_eV": 2.3}, {"from": "1 Al, 1 N, 6 Ti", "site_eV": 2.17, "jump_Å": 0.4, "through": "1 Al, 1 N, 6 Ti", "top_eV": 2.16}, {"from": "1 Al, 5 Ti", "site_eV": 2.05, "jump_Å": 3.1, "through": "1 Al, 3 Ti", "rough_path's_top_eV": 3.24}, {"from": "2 Al, 1 N, 5 Ti", "site_eV": 0.98, "jump_Å": 0.1, "through": "2 Al, 1 N, 5 Ti", "top_eV": 1.03}, {"from": "2 Al, 1 N, 5 Ti", "site_eV": 0.96, "jump_Å": 3.5, "through": "1 Al, 3 Ti", "rough_path's_top_eV": 3.16}, {"from": "5 Ti", "site_eV": 2.67, "jump_Å": 0.6, "through": "5 Ti", "rough_path's_top_eV": 2.67}, {"from": "6 Ti", "site_eV": 2.56, "jump_Å": 1.5, "saddle": "none on the potential"}, {"from": "4 Ti", "site_eV": 3.9, "jump_Å": 0.2, "through": "4 Ti", "top_eV": 3.92}, {"from": "1 Al, 4 Ti", "site_eV": 3.79, "jump_Å": 0.3, "through": "4 Ti", "top_eV": 3.97}]}}}, "cell 2": {"search": "On the potential, 220 starts, 100 shakes of the lower sites and 632 rough paths gave sites at 112 places over 1 Å apart, and 48 saddles. No saddles were found to join 27 of the paths that were refined, which count by their highest points. Of its 244 minima, 8 weren't used, as the glass there had made a move that, on the potential, also lowers it without the guest. In its further search for the lowest site, 1648 starts had the guest in a host atom's place, and that atom in a hole beside it.", "solution_energy_eV": {"r²SCAN": -2.03, "PBEsol": -2.34, "RPBE": -1.52}, "activation_energy_of_permeation_eV": {"r²SCAN": 2.82, "PBEsol": 2.35, "RPBE": 2.94}, "activation_energy_of_diffusion_eV": {"r²SCAN": 4.85, "PBEsol": 4.68, "RPBE": 4.46}, "r²SCAN": {"lowest_site": {"neighbours_Å": "Al 2.33, Ti 2.46, Ti 2.50, Ti 2.55, Ti 2.57, Ti 2.69", "charge_e": -1.43, "cell's_moment_μB": {"with_the_guest": 0.0, "glass_alone": 2.05}, "wavenumbers_per_cm": "265, 323, 328", "partial_volume_Å³": 13.7, "estimated_change_at_a_relaxed_volume_eV": -0.08, "host's_largest_move_Å": "N 3.29", "without_the_guest": "the glass relaxes to another state, at +0.52 eV on the searches' settings", "atoms_near": "Al -2.28 -0.33 0.35; Ti -1.08 0.19 -2.20; Ti 0.59 -1.79 1.64; Ti 1.53 -1.35 -1.53; Ti -0.53 1.73 1.82; Ti 2.40 1.10 0.53; N 0.48 -2.72 -0.10; N -2.13 1.76 0.77; N 1.09 2.63 0.72; N 0.17 -0.03 3.01; N 2.42 -1.05 1.51; N 0.14 1.79 -2.48; N -0.24 -1.56 -2.63; N 2.81 0.37 -1.41; N -2.93 0.23 -1.31; Al 0.50 2.99 -1.10; Ti -1.07 -2.77 -1.25"}, "highest_saddle": {"neighbours_Å": "N 1.69, Ti 2.28, Ti 2.31, Ti 2.40", "charge_e": -0.37, "cell's_moment_μB": {"with_the_guest": 0.0, "glass_alone": 2.05}, "wavenumbers_per_cm": "75i, 342, 508", "partial_volume_Å³": 16.7, "estimated_change_at_a_relaxed_volume_eV": -0.12, "host's_largest_move_Å": "N 1.36", "without_the_guest": "the glass relaxes to another state, at +1.84 eV on the searches' settings", "atoms_near": "N -1.54 0.19 0.66; Ti 1.66 -1.53 -0.35; Ti -1.75 0.75 -1.32; Ti 1.17 0.92 -1.88; Al -0.84 1.12 2.08; N 0.94 -1.24 -2.18; N 2.68 0.64 -0.38; N 0.88 -2.30 1.40; N 0.64 2.19 1.80; N -0.61 1.51 -2.74; Ti 1.91 2.56 0.21; N -0.43 -0.37 3.29"}, "total_energies_over_the_lowest_site's_on_the_searches'_settings_eV": {"an_even_sample_of_the_places": [["5 Ti", 1.03], ["6 Ti", 2.24], ["2 Al, 3 N, 4 Ti", 2.75], ["2 Al, 3 Ti", 3.23], ["1 Al, 1 N, 4 Ti", 3.13], ["1 Al, 1 N, 3 Ti", 4.07], ["1 N, 3 Ti", 4.78], ["5 Al, 1 N, 1 Ti", 4.83], ["1 N, 5 Ti", 5.52], ["1 N, 3 Ti", 6.49]], "one_period_of_the_chain": [{"from": "1 Al, 1 N, 4 Ti", "site_eV": 4.57, "jump_Å": 2.0, "through": "1 N, 3 Ti", "converged_saddle_eV": 4.78}, {"from": "1 N, 3 Ti", "site_eV": 3.53, "jump_Å": 0.7, "through": "1 N, 3 Ti", "top_eV": 4.13}, {"from": "1 Al, 2 N, 4 Ti", "site_eV": 1.01, "jump_Å": 1.7, "through": "3 Ti", "top_eV": 2.03}, {"from": "1 N, 5 Ti", "site_eV": 1.73, "jump_Å": 1.6, "through": "1 N, 4 Ti", "top_eV": 2.2}, {"from": "1 Al, 1 N, 5 Ti", "site_eV": 2.0, "jump_Å": 3.6, "through": "1 Al, 4 Ti", "top_eV": 4.77}, {"from": "2 Al, 1 N, 3 Ti", "site_eV": 1.87, "jump_Å": 2.3, "through": "3 Al, 2 Ti", "rough_path's_top_eV": 3.84}, {"from": "4 Al, 3 Ti", "site_eV": 2.44, "jump_Å": 0.0, "through": "4 Al, 3 Ti", "top_eV": 2.42}, {"from": "4 Al, 3 Ti", "site_eV": 2.36, "jump_Å": 2.2, "through": "2 Al, 3 Ti", "top_eV": 4.25}, {"from": "1 Al, 4 Ti", "site_eV": 3.29, "jump_Å": 1.1, "through": "2 Al, 3 Ti", "top_eV": 4.11}, {"from": "2 Al, 3 Ti", "site_eV": 4.16, "jump_Å": 0.4, "through": "3 Al, 1 N, 2 Ti", "top_eV": 4.37}, {"from": "3 Al, 1 N, 2 Ti", "site_eV": 4.2, "jump_Å": 1.7, "through": "3 Al, 3 Ti", "top_eV": 4.87}, {"from": "2 Al, 1 Ti", "site_eV": 3.84, "jump_Å": 1.9, "through": "2 Al, 1 N, 4 Ti", "rough_path's_top_eV": 5.05}, {"from": "1 N, 4 Ti", "site_eV": 4.58, "jump_Å": 0.1, "through": "1 Al, 1 N, 4 Ti", "top_eV": 4.4}, {"from": "1 Al, 1 N, 4 Ti", "site_eV": 4.36, "jump_Å": 3.1, "through": "1 Al, 1 N, 4 Ti", "rough_path's_top_eV": 4.46}, {"from": "1 Al, 5 Ti", "site_eV": 1.83, "jump_Å": 0.3, "through": "1 Al, 5 Ti", "top_eV": 1.99}, {"from": "1 Al, 5 Ti", "site_eV": 1.96, "jump_Å": 0.0, "through": "1 Al, 5 Ti", "top_eV": 1.92}, {"from": "1 Al, 5 Ti", "site_eV": 1.91, "jump_Å": 1.3, "saddle": "none on the potential"}]}}}, "cell 3": {"search": "On the potential, 220 starts, 100 shakes of the lower sites and 573 rough paths gave sites at 112 places over 1 Å apart, and 30 saddles. No saddles were found to join 27 of the paths that were refined, which count by their highest points. In its further search for the lowest site, 1585 starts had the guest in a host atom's place, and that atom in a hole beside it.", "solution_energy_eV": {"r²SCAN": -3.11, "PBEsol": -3.32, "RPBE": -2.46}, "activation_energy_of_permeation_eV": {"r²SCAN": 0.94, "PBEsol": 0.59, "RPBE": 1.16}, "activation_energy_of_diffusion_eV": {"r²SCAN": 4.05, "PBEsol": 3.92, "RPBE": 3.62}, "r²SCAN": {"lowest_site": {"neighbours_Å": "Ti 2.32, Ti 2.43, Ti 2.52, Ti 2.55", "charge_e": -1.19, "cell's_moment_μB": {"with_the_guest": 1.27, "glass_alone": 0.0}, "wavenumbers_per_cm": "226, 259, 354", "partial_volume_Å³": 8.6, "estimated_change_at_a_relaxed_volume_eV": 0.0, "host's_largest_move_Å": "N 2.94", "without_the_guest": "the glass relaxes to another state, at +0.56 eV on the searches' settings, and with only some of those moves to one at -0.07", "atoms_near": "Ti 1.26 -1.65 1.02; Ti -1.76 0.33 -1.65; Ti -1.83 0.68 1.59; Ti -1.32 -2.18 0.09; N -1.94 -1.58 -1.69; N -0.73 2.41 1.72; N -2.83 -0.97 0.85; N 2.94 -0.83 0.64; Ti 0.27 3.22 0.09; N 1.92 2.37 1.17; N 1.31 -1.02 2.82; N -0.73 0.52 -3.24; N 0.31 -3.36 0.19"}, "highest_saddle": {"neighbours_Å": "Al 2.25, Al 2.33, Ti 2.34, Ti 2.58, Ti 2.79", "charge_e": -1.51, "cell's_moment_μB": {"with_the_guest": 1.27, "glass_alone": 1.63}, "wavenumbers_per_cm": "253, 307, 386", "partial_volume_Å³": 18.2, "estimated_change_at_a_relaxed_volume_eV": -0.13, "host's_largest_move_Å": "N 2.39", "without_the_guest": "the glass relaxes to another state, at +0.43 eV on the searches' settings", "atoms_near": "Al -1.98 -0.14 1.06; Al 1.14 -1.47 1.40; Ti -0.42 -0.62 -2.22; Ti 1.88 1.53 0.88; N 0.05 1.36 -2.43; Ti -1.20 2.29 -1.05; N -2.53 1.47 0.41; N 1.42 -1.34 -2.31; N 0.39 2.49 1.71; N -1.43 0.23 2.76; N 0.00 -2.94 1.24; N 2.43 1.94 -1.02; N -1.04 -2.61 -1.71; Ti 2.21 0.45 -2.46; N 2.47 -2.24 0.31"}, "total_energies_over_the_lowest_site's_on_the_searches'_settings_eV": {"an_even_sample_of_the_places": [["1 Al, 5 Ti", 1.41], ["2 Al, 3 Ti", 2.49], ["3 Al, 2 Ti", 3.05], ["2 Al, 2 Ti", 4.17], ["1 N, 3 Ti", 4.87], ["2 Al, 3 N, 4 Ti", 5.43], ["1 Al, 1 N, 4 Ti", 5.6], ["1 Al, 1 N, 4 Ti", 6.07], ["1 Al, 1 N, 4 Ti", 6.7], ["1 Al, 1 N, 3 Ti", 7.38]], "one_period_of_the_chain": [{"from": "2 Al, 3 Ti", "site_eV": 2.49, "jump_Å": 3.1, "through": "2 Al, 3 Ti", "converged_saddle_eV": 4.21}, {"from": "6 Ti", "site_eV": 1.51, "jump_Å": 0.0, "through": "6 Ti", "top_eV": 2.3}, {"from": "6 Ti", "site_eV": 1.81, "jump_Å": 2.6, "through": "6 Ti", "converged_saddle_eV": 3.54}, {"from": "7 Ti", "site_eV": 3.18, "jump_Å": 1.9, "through": "5 Ti", "rough_path's_top_eV": 4.08}, {"from": "6 Ti", "site_eV": 3.12, "jump_Å": 0.5, "through": "6 Ti", "top_eV": 3.1}, {"from": "1 N, 6 Ti", "site_eV": 2.85, "jump_Å": 2.5, "through": "1 N, 5 Ti", "rough_path's_top_eV": 4.44}, {"from": "4 Ti", "site_eV": 1.33, "jump_Å": 0.6, "through": "4 Ti", "rough_path's_top_eV": 2.98}, {"from": "4 Ti", "site_eV": 1.84, "jump_Å": 1.5, "through": "4 Ti", "top_eV": 2.89}, {"from": "4 Ti", "site_eV": 2.74, "jump_Å": 0.2, "through": "4 Ti", "rough_path's_top_eV": 2.71}, {"from": "1 Al, 4 Ti", "site_eV": 2.32, "jump_Å": 2.0, "through": "1 N, 4 Ti", "top_eV": 2.81}, {"from": "4 Ti", "site_eV": 2.26, "jump_Å": 3.3, "through": "1 Al, 2 Ti", "rough_path's_top_eV": 3.06}, {"from": "1 Al, 4 Ti", "site_eV": 1.68, "jump_Å": 0.3, "through": "1 Al, 4 Ti", "top_eV": 3.52}, {"from": "1 Al, 4 Ti", "site_eV": 1.24, "jump_Å": 2.3, "through": "1 Al, 2 Ti", "top_eV": 1.78}, {"from": "1 Al, 3 Ti", "site_eV": 1.09, "jump_Å": 0.4, "through": "1 Al, 3 Ti", "top_eV": 2.59}, {"from": "1 Al, 3 Ti", "site_eV": 1.67, "jump_Å": 0.2, "saddle": "none on the potential"}, {"from": "1 Al, 3 Ti", "site_eV": 1.99, "jump_Å": 3.4, "through": "2 Al, 4 Ti", "rough_path's_top_eV": 3.57}, {"from": "2 Al, 2 Ti", "site_eV": 2.55, "jump_Å": 1.2, "through": "2 Al, 2 Ti", "top_eV": 2.59}]}}}}, "doubts": ["Some of these results are doubtful; see the notes after them."], "notes_on_the_results": {"doubts": ["In cell 1, some or all of the glass's moves at the highest saddle lead, without the guest, to a state 0.14 eV lower in r²SCAN. That energy counts from the lower glass, and the values that rest on it are unsure by as much.", "In cell 1, at the lowest site one of the host's Al atoms has moved 2.4 Å, to another place. The search can miss lower sites of that sort, and the way to this one wasn't calculated.", "In cell 2, at the lowest site one of the host's N atoms has moved 3.3 Å, to another place. The search can miss lower sites of that sort, and the way to this one wasn't calculated.", "In cell 3, some or all of the glass's moves at the lowest site lead, without the guest, to a state 0.11 eV lower in r²SCAN. That energy counts from the lower glass, and the values that rest on it are unsure by as much.", "In cell 3, at the lowest site one of the host's N atoms has moved 2.9 Å, to another place. The search can miss lower sites of that sort, and the way to this one wasn't calculated.", "In cell 3, DFT didn't join one of the chain's converged saddles to both sites of its hop, so that hop may have a higher one.", "In cell 3, the motion across the highest saddle is chiefly that of the host's atoms, so the guest's own vibrations give a poor prefactor."]}, "run_times": ["r²SCAN relaxation of the glass alone, in VASP, 3 runs (120 atoms): 583 to 7,704 s each on 16 vCPUs (AMD EPYC, Intel Xeon).", "a map of the guest's sites and hops on the learned potential PET-MAD-S 1.6, 3 runs (121 atoms): 6,522 to 9,049 s each on 32 vCPUs (AMD EPYC, Intel Xeon).", "r²SCAN single points, relaxations and vibrations at the guest's sites, in VASP, 6 runs (121 atoms): 954 to 3,169 s each on 32 vCPUs (AMD EPYC, Intel Xeon).", "final r²SCAN single point without spin, in VASP, 11 runs (120 to 121 atoms): 964 to 1,523 s each on 32 vCPUs (AMD EPYC, Intel Xeon).", "final r²SCAN single point with spin, in VASP, 9 runs (120 to 121 atoms): 2,076 to 3,905 s each on 32 vCPUs (AMD EPYC, Intel Xeon).", "r²SCAN single points with and without spin, in VASP, 8 runs (120 to 121 atoms): 557 to 1,518 s each on 16 vCPUs (AMD EPYC, Intel Xeon).", "final PBEsol single point without spin, in VASP, 11 runs (120 to 121 atoms): 254 to 514 s each on 32 vCPUs (AMD EPYC, Intel Xeon).", "final RPBE single point without spin, in VASP, 11 runs (120 to 121 atoms): 294 to 805 s each on 32 vCPUs (AMD EPYC, Intel Xeon).", "r²SCAN relaxation of the glass with its guest taken out, in VASP, 21 runs (120 atoms): 1,007 to 3,368 s each on 16 vCPUs (AMD EPYC, Intel Xeon).", "r²SCAN single points, saddles and vibrations along the guest's chains of hops, in VASP, 3 runs (121 atoms): 11,706 to 38,341 s each on 32 vCPUs (AMD EPYC).", "the guest in the host's atoms' places, on the learned potential PET-MAD-S 1.6, 3 runs (121 atoms): 2,184 to 3,703 s each on 32 vCPUs (AMD EPYC, Intel Xeon).", "r²SCAN single points of the guest's gas or crystal, in VASP (2 atoms): 491 s on 16 vCPUs (AMD EPYC).", "PBEsol single points of the guest's gas or crystal, in VASP (2 atoms): 411 s on 16 vCPUs (AMD EPYC).", "RPBE single points of the guest's gas or crystal, in VASP (2 atoms): 429 s on 16 vCPUs (AMD EPYC)."]}